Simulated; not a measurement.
{"formula": "NbVSi4", "space_group": "P2", "property": "orbital make-up of the electronic states", "method": {"name": "r²SCAN, with Löwdin's projections of the states", "program": "our DFT code", "known_error": "In our tests on 61 crystals, our DFT code and VASP agreed within 0.05 eV on a centre and 1 point on a share nine times in ten, but another choice of orbitals often changes a share by 10 to 60% of itself, and typically moves a centre by 0.1 eV, or by 0.3 for an early metal's d and 0.7 for a metal's p."}, "notes": ["Our DFT code projects the states on free atoms' orbitals, made orthogonal by Löwdin's method, and our own script averages over energy, so counts and shares are approximate.", "A shell's centre is the mean energy of the middle 80% of its filled states, over all its element's atoms, and its marks are the means around their 10% and 90% points. Its count includes its share of the bonds, so a formally empty shell has one too.", "Energies are from the Fermi level, and states are counted down to −17 eV. A shell may have gaps between its marks, so its centre is a mean and needn't be a level. Weight in a distant band can pull a mark far out, and the centre too.", "Densities of states are of both spins, and are converged to about 5%, except beside narrow peaks and in dips. Those at the Fermi level are averaged over about 0.1 eV, so beside a steep edge they take in its tail.", "The rest of the states lies in shells that aren't named, such as most elements' outer s, or in no orbital, as between the atoms. Most metals' empty p shells aren't projected on, so their neighbours' counts and shares take in part of that weight."], "values": {"filled_shells": {"Nb 4d": {"electrons_per_atom": 4.7, "centre_eV": -3.02, "lower_mark_eV": -7.7, "upper_mark_eV": -0.9}, "V 3d": {"electrons_per_atom": 4.2, "centre_eV": -2.01, "lower_mark_eV": -5.4, "upper_mark_eV": -0.4}, "Si 3p": {"electrons_per_atom": 2.7, "centre_eV": -4.48, "lower_mark_eV": -9.8, "upper_mark_eV": -1.6}}, "states_at_the_fermi_level_per_eV_per_atom": 0.44, "mean_states_per_eV_per_atom_in_ranges_from_the_fermi_level": {"−1.5 to 0 eV": 0.38, "−0.3 to 0 eV": 0.37, "0 to 0.3 eV": 0.43, "0 to 1.5 eV": 0.29}, "shares_at_the_fermi_level_percent": {"V 3d": 49, "Nb 4d": 29, "Si 3p": 16, "the rest": 6}, "states_at_the_fermi_level_per_eV_per_atom_of_its_element": {"Nb 4d": 0.76, "V 3d": 1.28, "Si 3p": 0.1}}, "structure": {"cell": {"a": 4.661, "b": 12.905, "c": 4.68, "beta": 119.6}, "sites": [["Nb", "1a", 0, 0, 0], ["Nb", "1a", 0, 0.4962, 0], ["Nb", "1c", 0.5, 0.6637, 0], ["V", "1b", 0, 0.3295, 0.5], ["V", "1b", 0, 0.8333, 0.5], ["V", "1c", 0.5, 0.164, 0], ["Si", "2e", 0.1773, 0.6678, 0.3437], ["Si", "2e", 0.1807, 0.1675, 0.3475], ["Si", "2e", 0.3356, 0.4928, 0.6552], ["Si", "2e", 0.3371, 0.9993, 0.6619], ["Si", "2e", 0.3435, 0.8326, 0.1853], ["Si", "2e", 0.3451, 0.3266, 0.1777]], "relaxed_in": "r²SCAN", "starting_structure": "a calculated one from the Materials Project"}, "ground_state": {"method": "r²SCAN", "program": "our DFT code", "energy_above_hull_meV_per_atom": 30, "magnetic_order": "none"}, "notes_on_the_results": {"notes": ["Within 1.5 eV of the Fermi level the density of states, per eV and atom and averaged over about 0.1 eV, is highest (0.67) at the lower end of that range. Within 1.5 eV of the Fermi level it is lowest (0.052) at +1.10 eV."]}, "run_times": {"this_property": ["Our DFT code, r²SCAN single point with density of states (18 atoms, 243 k-points, 1,280-point k-mesh for the density of states): 97 s on 16 vCPUs (AMD EPYC)."]}}